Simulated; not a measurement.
{"formula": "Mg14ZnCoO16", "space_group": "Pmmm", "property": "dielectric response", "method": {"name": "r²SCAN+U (U = 2.3 eV on Co) finite displacements for the vibrations and the Born charges, by forces and Berry phases, and HSE06 perturbation theory for the electronic permittivity, at 0 K, in its magnetic order and averaged over that order's domains", "program": "dft", "known_error": "In our tests of this method on magnetic insulators in which HSE06 gave a value, most of them with a U, the electronic permittivity was typically 5% from the measured one (12 crystals, whose mean errors reached 10%), and the static one typically 7% (15, many measured at room temperature, whose mean errors reached 21%)."}, "notes": ["Perturbation theory here doesn't take r²SCAN with spin, so the electronic permittivity is HSE06's, on the same structure.", "But for a few atoms, the crystal's cell is nearly 16 copies of a smaller one. The smaller cell's bands and phonon branches are folded into this one's zone, so a gap may be direct, or a state or mode lie at Γ, only by that folding.", "The indices and the reflectance, at normal incidence, hold well below the gap and above the vibrations, and the polarisability is by Clausius and Mossotti's relation. A single permittivity is a mean over directions, and the single index and the reflectance follow from the mean electronic permittivity. The principal indices are listed lowest first, and the birefringence is their spread.", "Tensors have x along a and y in the plane of a and b, and a Born tensor is that of the atom at its site's listed position, with a row for each direction of the field. An element's sites are numbered in the structure's order.", "The listed frequencies are harmonic, at Γ and transverse, with each degenerate set given once. Stability away from Γ wasn't calculated.", "The remaining notes are on the crystal's structure and ground state.", "In our tests on oxides, the gap in r²SCAN with a U missed measured ones by 0.5 eV on average, and was about as often too wide as too narrow.", "r²SCAN+U can choose the wrong magnetic order, or give one to a crystal that really has none."], "structure": {"cell": {"a": 4.212, "b": 8.425, "c": 8.428}, "sites": [["Mg", "1a", 0, 0, 0], ["Mg", "1e", 0, 0.5, 0], ["Mg", "2o", 0.5, 0.25, 0], ["Mg", "2p", 0.5, 0.25, 0.5], ["Mg", "2s", 0.5, 0, 0.2502], ["Mg", "2t", 0.5, 0.5, 0.2503], ["Mg", "4u", 0, 0.2501, 0.2502], ["Zn", "1c", 0, 0, 0.5], ["Co", "1g", 0, 0.5, 0.5], ["O", "1b", 0.5, 0, 0], ["O", "1d", 0.5, 0, 0.5], ["O", "1f", 0.5, 0.5, 0], ["O", "1h", 0.5, 0.5, 0.5], ["O", "2m", 0, 0.25, 0], ["O", "2n", 0, 0.2499, 0.5], ["O", "2q", 0, 0, 0.2467], ["O", "2r", 0, 0.5, 0.2467], ["O", "4v", 0.5, 0.25, 0.2508]], "relaxed_in": "r²SCAN+U (U = 2.3 eV on Co)", "starting_structure": "a calculated one from the Materials Project"}, "values": {"static_permittivity": 10.5, "electronic_permittivity": 3.17, "ionic_permittivity": 7.32, "refractive_index": 1.78, "principal_refractive_indices": [1.773, 1.783, 1.786], "birefringence": 0.013, "reflectance_below_the_gap": 0.079, "electronic_polarisability_Å3_per_formula_unit": 30.0, "static_permittivity_tensor": [[10.5, 0, 0], [0, 10.5, 0], [0, 0, 10.5]], "electronic_permittivity_tensor": [[3.19, 0, 0], [0, 3.18, 0], [0, 0, 3.14]], "born_charges_e": [{"site": "Mg1", "mean": 2.02, "tensor": [[1.97, 0, 0], [0, 1.97, 0], [0, 0, 2.13]]}, {"site": "Mg2", "mean": 2.04, "tensor": [[1.98, 0, 0], [0, 1.97, 0], [0, 0, 2.17]]}, {"site": "Mg3", "mean": 2.01, "tensor": [[1.99, 0, 0], [0, 1.99, 0], [0, 0, 2.05]]}, {"site": "Mg4", "mean": 1.98, "tensor": [[2.01, 0, 0], [0, 2.01, 0], [0, 0, 1.91]]}, {"site": "Mg5", "mean": 1.99}, {"site": "Mg6", "mean": 1.99, "tensor": [[2.01, 0, 0], [0, 1.97, 0], [0, 0, 2.0]]}, {"site": "Mg7", "mean": 1.99, "tensor": [[1.98, 0, 0], [0, 2.0, 0.03], [0, 0.02, 2.0]]}, {"site": "Zn", "mean": 2.3, "tensor": [[2.36, 0, 0], [0, 2.39, 0], [0, 0, 2.16]]}, {"site": "Co", "mean": 2.06, "tensor": [[2.14, 0, 0], [0, 2.12, 0], [0, 0, 1.91]]}, {"site": "O1", "mean": -2.02, "tensor": [[-1.99, 0, 0], [0, -1.98, 0], [0, 0, -2.08]]}, {"site": "O2", "mean": -2.09, "tensor": [[-2.45, 0, 0], [0, -1.98, 0], [0, 0, -1.84]]}, {"site": "O3", "mean": -2.02, "tensor": [[-1.98, 0, 0], [0, -1.97, 0], [0, 0, -2.1]]}, {"site": "O4", "mean": -2.03, "tensor": [[-2.58, 0, 0], [0, -1.8, 0], [0, 0, -1.71]]}, {"site": "O5", "mean": -2.02, "tensor": [[-1.98, 0, 0], [0, -1.99, 0], [0, 0, -2.09]]}, {"site": "O6", "mean": -2.06, "tensor": [[-1.89, 0, 0], [0, -2.52, 0], [0, 0, -1.77]]}, {"site": "O7", "mean": -2.05, "tensor": [[-1.97, 0, 0], [0, -1.98, 0], [0, 0, -2.21]]}, {"site": "O8", "mean": -2.01, "tensor": [[-1.9, 0, 0], [0, -1.89, 0], [0, 0, -2.25]]}, {"site": "O9", "mean": -1.97, "tensor": [[-1.97, 0, 0], [0, -1.97, -0.01], [0, -0.01, -1.97]]}], "infrared_active_frequencies_cm-1": [159, 161, 171, 180, 210, 210, 244, 253, 258, 263, 286, 286, 286, 293, 313, 328, 332, 333, 343, 344, 360, 367, 373, 388, 389, 394, 396, 400, 408, 411, 414, 415, 418, 419, 423, 436, 437, 442, 442, 443, 443, 443, 448, 455, 493, 493, 495, 495, 542, 546, 547, 563, 576, 604, 612], "permittivity_that_each_adds": [0.05, 0.05, 0.04, 0.0, 0.08, 0.01, 0.0, 0.03, 0.02, 0.0, 0.0, 0.0, 0.0, 0.0, 0.08, 0.01, 0.01, 0.03, 0.12, 0.1, 0.0, 0.01, 0.01, 1.93, 2.09, 1.94, 0.02, 0.19, 0.26, 0.11, 0.01, 0.0, 0.01, 0.01, 0.02, 0.0, 0.0, 0.0, 0.0, 0.0, 0.0, 0.0, 0.01, 0.01, 0.0, 0.0, 0.0, 0.0, 0.01, 0.0, 0.0, 0.0, 0.0, 0.01, 0.0], "other_optical_frequencies_cm-1": [214, 214, 214, 215, 261, 264, 316, 316, 319, 323, 324, 335, 339, 354, 368, 375, 375, 376, 376, 408, 413, 415, 416, 416, 418, 445, 446, 451, 452, 458, 496, 497, 497, 498, 585, 598, 626, 628], "highest_polar_longitudinal_frequency_cm-1": 708}, "ground_state": {"method": "r²SCAN+U", "program": "dft", "energy_above_hull_meV_per_atom": 6, "magnetic_order": "antiferromagnetic"}, "notes_on_the_results": {"notes": ["Of the 7.32 that the ions add to the mean permittivity, 2.09 comes from the vibration at 389 cm⁻¹ (kinetic energy 56% O and 44% Mg), 1.94 from that at 394 cm⁻¹ (55% O and 45% Mg) and 1.93 from that at 388 cm⁻¹ (55% O and 45% Mg). The lowest vibration that adds 0.1 or more is at 343 cm⁻¹ (79% Mg and 15% O), and adds 0.12. The polar vibrations' mean frequency, weighted by what each adds and taken over inverse squares, is 370 cm⁻¹.", "The lowest optical vibration's kinetic energy is 75% Zn and 12% Mg, and the highest one's 72% O and 28% Mg.", "The structure's symmetry forbids piezoelectricity.", "A comparison in PBEsol, with a U of 3.32 eV on Co, on the crystal relaxed again, gave no result. One of its runs stopped before its end. That relaxation, and any run in PBEsol with phonons or Berry phases, count in this record's times, but not in its values."]}, "run_times": {"this_property": ["r²SCAN+U finite-difference Γ-point phonons with their ground state (64 atoms, 3×3×3 k-mesh, spin-polarised): 2.7 h on 16 vCPUs (Intel Xeon).", "r²SCAN+U single point with Berry-phase polarisation, 97 runs (64 atoms, 3×3×3 k-mesh, spin-polarised): 45 s to 3.8 min each on 16 vCPUs, summing to 3.3 h.", "HSE06 single point (64 atoms, 8 k-points, spin-polarised): 41 min on 16 vCPUs (Intel Xeon).", "HSE06 DFPT permittivity and Born charges with their ground state (64 atoms, 8 k-points, further k-points of its own for the field's response, spin-polarised): 30 min on 32 vCPUs (Intel Xeon).", "PBEsol+U single point, 2 runs (64 atoms, 3×3×3 k-mesh, spin-polarised): 34 to 40 s each on 16 vCPUs (Intel Xeon).", "PBEsol+U search for the lowest filling of the orbitals (64 atoms, 8 k-points, spin-polarised, light settings): 2.4 min on 16 vCPUs (AMD EPYC).", "PBEsol+U relaxation, 2 runs (64 atoms, spin-polarised): 65 s (72 k-points, 2 steps) and 81 s (3×3×3 k-mesh, 5 steps) on 16 vCPUs (Intel Xeon).", "PBEsol+U single point with band energies, 2 runs (64 atoms, 72 k-points, spin-polarised): 55 s (bands at 29 k-points) and 3.8 min (bands at 107 k-points) on 16 vCPUs.", "PBEsol+U DFPT Γ-point phonons, permittivity and Born charges with their ground state, unfinished (64 atoms, 36 k-points, spin-polarised): 7.5 h on 32 vCPUs (Intel Xeon).", "Together these used 366 vCPU-hours."]}}